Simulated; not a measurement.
{"formula": "Zn2TeSe", "space_group": "P3m1", "property": "point defect", "of": {"defect": "Zn vacancy", "site": ["Zn", "1a", 0, 0, 0]}, "method": {"name": "r²SCAN+rVV10 supercell at one k-point, searched from several starting structures in PBEsol, corrected for its size, and set against HSE06's band edges", "program": "VASP 6.6.1, with our DFT code for the band edges and the permittivity, and pydefect 0.10.1 for the correction"}, "notes": ["Charges from +2 to −2 were calculated, in a supercell of 48 atoms whose images lie 10.7 Å apart. There, at one mean-value k-point, away from Γ, VASP relaxed 20 defect structures with PBEsol, and then, with r²SCAN+rVV10, the best at each charge that the defect held. A relaxation stops, often at its first step in the second functional, once it is predicted to gain under 4 meV more in the first or 8 meV in the second, and that gain is counted. One that runs out of steps may have up to 50 meV left. The size correction (after Kumagai and Oba) uses a static permittivity of 9.7 to 10.1 by axis. Of two sites it is on the one that is lowest at a charge of −2, by 0.16 eV in PBEsol. Its other charges were started only there, and on another site its levels may differ.", "At a charge of 0 or above, the vacancy's holes can bond the anions around it in many ways. So further starting structures brought those anions together, or moved one towards the empty site. The most promising new structures, if any, were also relaxed in r²SCAN+rVV10, and count where it finds them clearly lower. A still lower one isn't ruled out.", "The remaining notes are on the crystal's structure and ground state.", "Without spin–orbit coupling, a narrow gap in r²SCAN+rVV10 of a compound of Sb, Te, Hg or Tl can be too wide as well as too narrow.", "With spin–orbit coupling a gap in r²SCAN+rVV10 is usually too narrow, so it needn't be nearer the real one than the gap without."], "caution": "Some of these results are doubtful; see the notes after them.", "values": {"host_band_gap_eV": 1.5, "stable_charges": [-1, -2], "further_charges_may_be_stable": true, "transition_levels": [{"charges": "-1/-2", "above_valence_band_eV": null, "below_conduction_band_eV": null}], "formation_energy_with_fermi_level_at_valence_band_top_eV": {"-1": null, "-2": 2.26}, "formation_energy_with_fermi_level_in_mid_gap_eV": 0.76, "growth_for_these_energies": {"favours_the_defect": "most", "chemical_potentials_from_elements_at_0_K_eV": {"Zn": -1.07}, "in_equilibrium_with": ["the phases into which the crystal would decompose, in its place", "elemental Te", "solid ZnTe from the Materials Project"]}, "opposite_growth": {"chemical_potentials_from_elements_at_0_K_eV": {"Zn": 0.0}, "in_equilibrium_with": ["the phases into which the crystal would decompose, in its place", "elemental Zn"], "adds_to_formation_energy_eV": 1.07}}, "structure": {"cell": {"a": 4.139, "c": 6.809}, "sites": [["Zn", "1a", 0, 0, 0], ["Zn", "1b", "1/3", "2/3", 0.4679], ["Te", "1a", 0, 0, 0.613], ["Se", "1b", "1/3", "2/3", 0.1092]], "relaxed_in": "r²SCAN+rVV10", "starting_structure": "a calculated one from the Alexandria database"}, "ground_state": {"method": "r²SCAN+rVV10", "program": "our DFT code", "energy_above_hull_meV_per_atom": 36, "magnetic_order": "none"}, "notes_on_the_results": {"notes": ["Aligned by the mean electrostatic potential, HSE06's valence-band top lies 0.26 eV below r²SCAN+rVV10's, and its conduction-band bottom 0.26 eV above r²SCAN+rVV10's, whose gap is 0.99 eV with the supercell's settings. These values leave out spin–orbit coupling, which narrows the ground state's gap by 0.26 eV. Unless it is said below, a deep level stays put while those edges move, so its depth changes by that edge's shift.", "The level (−1/−2) isn't settled: at a charge of −1, no state was found that holds its hole, but with a calculated band mass of 0.56 free-electron masses that would be bound too tightly for a hydrogen-like model. It isn't known whether the defect can turn positive.", "At a charge of −2, its 3 nearest Se (at first 2.50 Å away) move by under 0.05 Å on average, and its nearest Te (at first 2.63 Å away) moves about 0.25 Å inwards.", "At a charge of 0 it or the atoms near it can rearrange, but the best such structure that was found misses being stable by 0.71 eV where it comes nearest: its 3 nearest Se (at first 2.50 Å away) move by up to 0.5 Å inwards, and its nearest Te (at first 2.63 Å away) moves about 0.2 Å inwards, and two Se have formed a bond of 2.44 Å.", "These energies put the crystal 36 meV per atom above its competing phases of other formulas, so it is taken as level with them, which narrows the chemical potentials' range or fixes them.", "These further numbers aren't settled. With a calculated band mass of 0.56 free-electron masses, a hydrogen-like model would bind the hole at a charge of −1 by roughly 0.32 eV, though it doesn't hold for so tight an orbit.", "Whether a charge more positive than −1 is stable isn't known, since that turns on an energy that this method can't give.", "These numbers aren't settled, and are only for information. With the Fermi level at the valence-band top, the formation energy came out at 2.81 eV at a charge of +2, 3.20 eV at +1, 1.93 eV or less at 0 and 2.01 eV or less at −1. A bound isn't a run's energy, but that of the next charge with a weakly bound carrier added.", "With the Fermi level less than 0.37 eV below the conduction-band bottom its energy is below zero, so it would form until it had pushed the Fermi level back.", "The remaining notes are on the crystal's structure and ground state.", "Another structure of this formula, one from Alexandria in space group I-42d, lies 22 meV per atom below the crystal."], "on_the_method": {"known_error": "This sort of defect wasn't checked systematically, but donors' levels deeper than 0.1 eV were 0.4 eV from measured ones on average, and anion vacancies' 0.6 eV; formation energies were 0.5 eV off for Schottky and Frenkel pairs, nearly all in halides, and a like calculation of neutral oxygen vacancies was 0.8 eV off."}}, "run_times": {"this_property": ["Our DFT code, r²SCAN single point, 2 runs (4 atoms): 5 s (144 k-points) and 7 s (450 k-points) on 4 vCPUs (AMD EPYC).", "Our DFT code, r²SCAN single point with band energies, 2 runs (4 atoms, 144 k-points): 5 s (bands at 4 k-points) and 9 s (bands at 82 k-points) on 4 vCPUs (AMD EPYC).", "Our DFT code, HSE06 single point (4 atoms, 196 k-points): 19 s on 16 vCPUs (AMD EPYC).", "Our DFT code, r²SCAN single point with band energies (4 atoms, 240 k-points, bands at 4 k-points): 5 s on 4 vCPUs (AMD EPYC).", "Our DFT code, r²SCAN DFPT Γ-point phonons, permittivity and Born charges with their ground state (4 atoms, 288 k-points, 972-point k-mesh for the density and further k-points of its own for the field's response): 25 s on 16 vCPUs (AMD EPYC).", "pydefect, finite-size charge corrections, 16 runs: 2 to 3 s each on 4 vCPUs (AMD EPYC), summing to 34 s.", "Its runs, timed or not, include those on the perfect crystal, and any on an element, but not those behind its hull of competing phases."]}}